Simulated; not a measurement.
{"formula": "Sr3In5", "space_group": "Cmcm", "property": "optical response and colour of a metal", "method": {"name": "r²SCAN", "program": "dft", "known_error": "In our tests on 21 metals, its reflectance near 633 nm missed the measured one by 4 percentage points in the median, but by 19 to 28 in copper, TiN and AuAl₂, and in an earlier test by 38 in VN."}, "notes": ["The spectrum is that of independent particles, without local fields or spin–orbit coupling. The free electrons' damping isn't calculated, but taken as 0.1 eV. The transitions between bands are smeared by 0.1 eV, and their lifetimes, which would smooth peaks and dips, are left out.", "A reflectance is a flat surface's at normal incidence, and the colour is that of its mirror reflection in daylight. They and ε are means over polarisations. The film is free-standing and has that mean ε, and the sunlight is AM1.5G. The sphere is far smaller than the wavelength, and a value for a range is a mean over photon energy.", "The lowest plasmon is taken as the first energy at which ε₁ rises through zero with an ε₂ under 2, or under 5 if that zero is sharp. The strongest peak of energy loss can lie far higher. Over 8 eV ε₁ often grazes zero, so the plasmon can be many eV wide, and another zero could have counted. Its energy hasn't been tested against measurement."], "values": {"unscreened_plasma_energy_of_free_electrons_eV": 2.54, "least_unscreened_plasma_energy_over_polarisations_eV": 1.82, "polarisation_of_plasmon_and_onset": "along a", "lowest_plasmon_eV": 10.93, "interband_onset_eV": null, "reflectance_percent": {"450 nm": 60, "550 nm": 60, "633 nm": 56, "650 nm": 57}, "permittivity_at_633_nm": {"ε1": 0.44, "ε2": 24}, "interband_ε2": {"0.5 eV": 25, "0.75 eV": 24, "1 eV": 22, "1.25 eV": 24, "1.5 eV": 29, "2 eV": 23, "3 eV": 13, "5 eV": 3.9}, "colour_CIELAB": {"L*": 81, "a*": -4, "b*": -1, "C*": 4}, "sunlight_absorbed_by_an_opaque_piece_percent": 43, "daylight_through_a_10_nm_film_percent": 18, "width_of_hyperbolic_range_eV": 0.0, "absorption_of_a_small_sphere_in_water_um2_per_um3": {"400 to 700 nm": 14, "700 to 1350 nm": 4.1}, "mean_interband_ε2_from_800_to_2500_nm": 24}, "structure": {"cell": {"a": 4.981, "b": 12.007, "c": 16.772}, "sites": [["Sr", "4c", 0, 0.1347, 0.25], ["Sr", "8f", 0, 0.412, 0.1091], ["In", "4c", 0, 0.8443, 0.25], ["In", "8f", 0, 0.1162, 0.0333], ["In", "8f", 0, 0.2914, 0.6013]], "relaxed_in": "r²SCAN", "starting_structure": "a calculated one from the Materials Cloud three-dimensional crystals database, as copied in the data set Massive Atomic Diversity"}, "ground_state": {"method": "r²SCAN", "program": "dft", "energy_above_hull_meV_per_atom": 3, "magnetic_order": "none"}, "notes_on_the_results": {"notes": ["The free electrons' plasma energy is 2.54 eV (3.4 along a, 1.8 along b and 2.2 along c). The plasmon is given for light polarised along a, where the crystal conducts best. That polarisation's ε₁ first rises through zero at 0.81 eV, but with an ε₂ of 20 that is too damped to count as a plasmon. The lowest zero that is sharp, or has little loss, is the plasmon at 10.93 eV.", "Up to 8 eV, the mean ε₂ of the transitions between bands has a local peak of 30 at 1.6 eV. For light polarised along a, the ε₂ of the transitions between bands is already over 1 at 0.3 eV, the lowest energy that is looked at, so no onset is given. A clear window, in which it stays under 1 just above the plasmon, is looked for only where the plasmon lies under 5 eV.", "At 633 nm, by axis, ε is 6.2 + 21i along a, −2.8 + 28i along b and −2.1 + 23i along c. Depending on the polarisation, it reflects 51% along a, 61% along b and 57% along c, a contrast of 10 points.", "The absorption of a small sphere of it in water has no strong, clear peak between 0.5 and 5 eV, but rises to 135 μm² per μm³ by 5 eV. The sphere's plasmon needs ε₁ near −3.5 and a small ε₂.", "From 1.69 eV to 2.28 eV, ε₁ is negative for one polarisation and positive for another, and that is the widest of several such stretches. But to count as hyperbolic it has to be larger in size than ε₂ in both, and no such range is 0.05 eV wide. Within that stretch it comes nearest at 2.23 eV, where ε is 3.6 + 27i along a, −4.8 + 32i along b and −3.1 + 23i along c."]}, "run_times": {"this_property": ["r²SCAN single point with independent-particle optics (16 atoms, 180 k-points, 164 empty bands): 30 min on 16 vCPUs (AMD EPYC)."]}}